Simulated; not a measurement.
{"formula": "LiF", "space_group": "Fm-3m", "property": "the optical frequencies, with the atoms that move in each", "method": {"name": "lattice dynamics at Γ, starting from the crystal as relaxed in MS2", "program": "VASP 6.6.1", "run_in": "MS2", "as_run": ["VASP calculated the vibrations at Γ from displacements in MS2, for the relaxed crystal."], "in_general": "The harmonic frequencies at the zone centre of the primitive cell are calculated in the ground state's own method and magnetic order, for a metal or an insulator. They leave out the longitudinal shift, anharmonicity and the rest of the zone, so they can't show that a crystal is stable. Against 15 or more crystals' measurements, r²SCAN's and HSE06's highest frequency was typically 2 or 3% off, more if soft. Our DFT code gives the force constants, or VASP the forces on displaced atoms, from which our own scripts take them. The scripts impose the crystal's symmetry and the acoustic sum rule, and find the modes."}, "notes": ["VASP calculated the vibrations at Γ from displacements in MS2, for the relaxed crystal."], "structure": {"cell": {"a": 3.987}, "sites": [["Li", "4a", 0, 0, 0], ["F", "4b", 0.5, 0.5, 0.5]], "relaxed_in": "MS2", "starting_structure": "a measured one from the Crystallography Open Database"}, "values": {"lowest_optical_vibration_at_Γ_in_cm⁻¹": 304, "highest_vibration_at_Γ_without_the_longitudinal_shift_in_cm⁻¹": 304}, "notes_on_the_results": {"notes": ["Optical vibrations at Γ in cm⁻¹: 304 (×3). Its kinetic energy is 73% Li and 27% F. In a polar crystal these are the transverse frequencies.", "Each element's frequency in cm⁻¹, if one of its atoms moved in every primitive cell, all in step, with the other atoms held, as a root mean square over sites and directions: Li 260 and F 157. That leaves out the forces between an atom and its own copies, the nearest 2.8 Å away, so an atom that moved alone could be far faster. The root mean square of all the frequencies at Γ, with the three acoustic ones as zero, is 215 cm⁻¹."]}, "run_times": {"this_calculation": ["VASP, MS2 forces in one displaced cell for Γ phonons, 4 runs (2 atoms, 8×8×8 k-mesh): 11 to 16 s each on 16 vCPUs, summing to 52 s."]}}